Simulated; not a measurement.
{"material": "ZrB₂ on Cd₂SeTe(001)", "family": "semiconductors under one contact", "design": {"semiconductor": "Cd2SeTe", "face": "(001)", "contact": "ZrB2"}, "name": "ZrB₂ on Cd₂SeTe(001)", "semiconductor": "Cd2SeTe", "semiconductor_face": "(001)", "contact": "ZrB2", "contact_structure": "AlB₂ type", "contact_space_group": "P6/mmm", "spin": "none, so any magnetic order is left out", "terminating_element": null, "segregated_element": null, "method": "Periodic cells of alternating semiconductor and contact, each with two interfaces and its own orientation of the contact, which takes the strain. The learned potential PET-MAD chose each cell's endings and arrangement. Our DFT code then relaxed all but the semiconductor's middle in r²SCAN (PAW, 480 eV). A barrier joins r²SCAN's Fermi level to the bulk's HSE06 band edges through the electrostatic potential in that middle, with spin–orbit coupling in the valence edge. It and the interface energy are means of the cell's two interfaces. The interface energy is against the bulk semiconductor and the strained contact, whose strain energy is the learned potential's, at the chemical potentials given, which are in the middle of any range that is left free, and against the pure element for any added atoms. That with no reservoir has each cell at the potentials that favour it least, of those that the two crystals allow with the difference between the two mixed elements held as given. A relaxation has settled once its forces are under 0.12 eV/Å and the next step promises under 0.03 eV, or once they are under 0.35 eV/Å and two steps have gained under 0.03 eV.", "check_against_measurements": {"summary": "The calculated electron barriers were compared with 84 published values, for cleanly laid metals and a few silicides on 16 semiconductors, and their difference between two semiconductors under one contact was 0.42 eV off (root mean square), or 0.38 eV without two partly finished cases. Diamond, SiC, GaN and ZnO were then set aside, as their barriers had been 0.6 to 1.2 eV off in separate checks of changing the contact, and on the other eleven it was 0.30 eV off, against 0.58 eV for predicting none, with barriers that were 0.16 eV too low on average, and nearly 0.4 eV on ZnS, ZnTe and CdTe. The difference between two contacts on one III–V crystal was worse than predicting none, and so was that between two nitrides or other such compounds on Si or Ge. On Ge, counting a later comparison, six of the seven contacts that were calculated under 0.35 eV measure 0.49 to 0.60. The ordered alloys, InAs, GaSb, AlSb, AlP, BP, BAs, BeTe, CdSe, the polar faces of CdS, compound contacts on any of these but Si and Ge, hole barriers, interface energies and the effect of changing the face are unchecked.", "properties": {"electron barrier": {"bar": "missed, with an error in a change of 0.42 eV, against a bar of 0.40 and 1.50 for predicting no change, once two partly finished cases are counted", "least_change_taken_as_resolved": "0.45 eV"}}, "failed": {"a barrier's change between two contacts on one III–V crystal": "an error in a change of 0.22 eV, against a bar of 0.40 and 0.17 for predicting no change", "a barrier's change between two nitrides or other such compounds on Si or Ge": "an error in a change of 0.36 eV, against a bar of 0.40 and 0.26 for predicting no change"}}, "notes": ["with one cell, the barrier is that of the arrangement found, and another search could give a different one", "every interface is clean and at 0 K; the search lets the outer 3 to 4 Å of each crystal mix, which for a reactive metal can take up most or all of the contact, as that may be only 11 Å thick", "the search is short and can miss the lowest arrangement, and the barriers have no image lowering or band bending", "the k-mesh is shifted to leave out the zone's centre, so states at a band's very edge aren't sampled; a negative barrier means that the Fermi level lies in the band, and its size is rough", "VASP supplied the band edges' small steps from the k-mesh to the true extrema, and the spin–orbit shift", "the two mixed elements' chemical potentials differ as the energies of formation of CdSe and CdTe do, or as nearly as the contact allows", "Cd₂SeTe is an ordered crystal, which stands for the alloy with equal parts", "a parent compound's calculated gap is 0.2 to 0.4 eV too narrow, so this crystal's is probably narrower than the real alloy's"], "caution": "Some of these results are doubtful; see the notes after them.", "electron_barrier_eV": 0.14, "hole_barrier_eV": 0.95, "hse06_band_gap_eV": 1.1, "interface_energy_J_per_m2": 1.21, "interface_energy_with_no_reservoir_J_per_m2": 2.91, "values_are": "means over the cells", "cells_without_a_result": 0, "barrier_standard_error_eV": 0.14, "barrier_standard_error_is": "from the 0.14 eV by which such a contact's cells usually scatter", "chemical_potentials_against_the_elements_eV": {"Cd": -0.55, "Se": -0.95, "Te": -0.55, "Zr": -1.6, "B": -0.8}, "cells": [{"contact_face": "(0001)", "contact_strains_percent": [0.5, -3.3], "area_angstrom2": 101.3, "formula": "B96Cd40Se26Te21Zr59", "electron_barrier_eV": 0.14, "hole_barrier_eV": 0.95, "interface_energy_J_per_m2": 1.21, "rough_electron_barriers_at_the_semiconductors_upper_and_lower_faces_from_the_field_in_its_middle_eV": [0.03, 0.26], "k_mesh": [4, 2, 1], "largest_force_eV_per_angstrom": 0.109, "relaxation_settled": true, "thickest_mixed_layer_angstrom": 0.0, "contact_atoms": 155, "contact_atoms_over_3.6_angstrom_from_the_semiconductors": 126, "structure_from_the_learned_potential": {"lattice_angstrom": [[4.5, 4.501, 0.0], [-13.501, 9.002, 0.0], [-3.681, 2.036, 43.612]], "species": ["B", "B", "B", "B", "B", "B", "B", "B", "B", "B", "B", "B", "B", "B", "B", "B", "B", "B", "B", "B", "B", "B", "B", "B", "Zr", "Zr", "Zr", "Zr", "Zr", "Zr", "Zr", "Zr", "Zr", "Zr", "Zr", "Zr", "Se", "Se", "Se", "Se", "Se", "Se", "Cd", "Cd", "Cd", "Cd", "Cd", "Te", "Te", "Te", "Te", "Te", "Cd", "Cd", "Cd", "Cd", "Cd", "Se", "Se", "Se", "Se", "Se", "Cd", "Cd", "Cd", "Cd", "Cd", "Te", "Te", "Te", "Te", "Te", "Cd", "Cd", "Cd", "Cd", "Cd", "Se", "Se", "Se", "Se", "Se", "Cd", "Cd", "Cd", "Cd", "Cd", "Te", "Te", "Te", "Te", "Te", "Cd", "Cd", "Cd", "Cd", "Cd", "Se", "Se", "Se", "Se", "Se", "Cd", "Cd", "Cd", "Cd", "Cd", "Te", "Te", "Te", "Te", "Te", "Cd", "Cd", "Cd", "Cd", "Cd", "Se", "Se", "Se", "Se", "Se", "Te", "Zr", "Zr", "Zr", "Zr", "Zr", "Zr", "Zr", "Zr", "Zr", "Zr", "Zr", "B", "B", "B", "B", "B", "B", "B", "B", "B", "B", "B", "B", "B", "B", "B", "B", "B", "B", "B", "B", "B", "B", "B", "B", "Zr", "Zr", "Zr", "Zr", "Zr", "Zr", "Zr", "Zr", "Zr", "Zr", "Zr", "Zr", "B", "B", "B", "B", "B", "B", "B", "B", "B", "B", "B", "B", "B", "B", "B", "B", "B", "B", "B", "B", "B", "B", "B", "B", "Zr", "Zr", "Zr", "Zr", "Zr", "Zr", "Zr", "Zr", "Zr", "Zr", "Zr", "Zr", "B", "B", "B", "B", "B", "B", "B", "B", "B", "B", "B", "B", "B", "B", "B", "B", "B", "B", "B", "B", "B", "B", "B", "B", "Zr", "Zr", "Zr", "Zr", "Zr", "Zr", "Zr", "Zr", "Zr", "Zr", "Zr", "Zr"], "cartesian_positions_angstrom": [[0.421, 0.449, -17.896], [-7.841, 10.972, -17.885], [-8.335, 9.202, -17.881], [-1.579, 4.684, -17.877], [-9.081, 12.214, -17.888], [1.408, 3.956, -17.886], [-0.338, 3.45, -17.883], [2.663, 2.709, -17.886], [-0.834, 1.694, -17.882], [-11.332, 9.952, -17.884], [-3.344, 4.185, -17.867], [1.906, 5.69, -17.877], [-10.082, 8.707, -17.879], [-6.076, 11.458, -17.872], [0.663, 6.931, -17.866], [-4.104, 7.209, -17.858], [-2.339, 7.706, -17.858], [-5.336, 8.446, -17.859], [-1.084, 6.445, -17.859], [-4.829, 10.191, -17.859], [-4.601, 5.438, -17.853], [-7.076, 7.948, -17.851], [-6.342, 4.944, -17.848], [-7.572, 6.179, -17.843], [-2.828, 5.935, -16.234], [-6.599, 9.738, -16.195], [0.916, 2.204, -16.193], [-8.836, 7.454, -16.17], [3.176, 4.452, -16.175], [-9.572, 10.467, -16.168], [-2.11, 2.937, -16.154], [-5.095, 3.682, -16.122], [-11.836, 8.22, -16.124], [0.168, 5.181, -16.082], [-5.816, 6.698, -16.065], [-3.603, 8.911, -16.047], [0.276, 0.602, -14.193], [-9.894, 8.705, -14.141], [1.635, 3.783, -14.151], [-1.78, 4.657, -14.112], [-6.31, 4.917, -14.017], [-5.79, 8.66, -13.998], [-7.805, 11.099, -13.58], [0.729, 6.819, -13.505], [-3.446, 6.948, -13.501], [-6.735, 6.781, -11.85], [1.956, 2.345, -11.782], [-9.318, 6.734, -11.066], [-8.931, 11.246, -10.99], [-0.334, 6.736, -10.978], [-0.587, 2.256, -10.926], [-4.205, 6.778, -10.835], [0.015, 4.492, -9.323], [-8.974, 8.898, -9.306], [-4.36, 4.357, -9.292], [0.009, 0.103, -9.265], [-4.42, 9.156, -9.23], [-11.239, 9.006, -7.826], [-6.671, 4.524, -7.805], [-6.737, 8.996, -7.824], [2.236, 4.474, -7.807], [-2.21, 4.505, -7.752], [-6.75, 11.252, -6.324], [-2.25, 6.751, -6.324], [-6.75, 6.751, -6.324], [-11.251, 11.252, -6.324], [-2.25, 2.25, -6.324], [-9.0, 6.751, -4.631], [0.0, 6.751, -4.631], [-4.5, 6.751, -4.631], [-9.0, 11.252, -4.631], [0.0, 2.25, -4.631], [-9.0, 9.002, -2.94], [-4.5, 4.501, -2.94], [-4.5, 9.002, -2.94], [0.0, 0.0, -2.94], [0.0, 4.501, -2.94], [-11.251, 9.002, -1.47], [-6.75, 4.501, -1.47], [-6.75, 9.002, -1.47], [2.25, 4.501, -1.47], [-2.25, 4.501, -1.47], [-6.75, 11.252, 0.0], [-2.25, 6.751, 0.0], [-6.75, 6.751, 0.0], [-11.251, 11.252, 0.0], [-2.25, 2.25, 0.0], [-9.0, 6.751, 1.693], [0.0, 6.751, 1.693], [-4.5, 6.751, 1.693], [-9.0, 11.252, 1.693], [0.0, 2.25, 1.693], [-9.0, 9.002, 3.384], [-4.5, 4.501, 3.384], [-4.5, 9.002, 3.384], [0.0, 0.0, 3.384], [0.0, 4.501, 3.384], [-11.251, 9.002, 4.854], [-6.75, 4.501, 4.854], [-6.75, 9.002, 4.854], [2.25, 4.501, 4.854], [-2.25, 4.501, 4.854], [-6.75, 11.252, 6.324], [-2.25, 6.751, 6.324], [-6.75, 6.751, 6.324], [-11.251, 11.252, 6.324], [-2.25, 2.25, 6.324], [-9.007, 6.779, 8.19], [-0.033, 6.861, 7.942], [-4.517, 7.065, 8.069], [-8.968, 10.891, 8.041], [0.011, 2.334, 7.959], [-12.959, 8.863, 9.057], [-0.161, 4.656, 9.618], [-4.664, 4.743, 9.558], [-8.297, 8.944, 10.265], [-5.033, 9.148, 10.249], [-6.823, 5.95, 11.139], [-11.095, 8.315, 11.136], [-2.368, 6.063, 11.205], [3.504, 4.388, 11.237], [-3.5, 2.737, 11.292], [0.178, 3.44, 12.12], [-6.509, 7.995, 13.073], [-7.293, 10.982, 13.117], [-4.245, 10.196, 13.17], [-12.614, 9.578, 13.22], [-9.538, 8.79, 13.22], [2.462, 5.775, 13.285], [-3.48, 7.196, 13.257], [-0.465, 6.341, 13.325], [-5.712, 4.929, 13.283], [-10.428, 11.798, 13.285], [-2.633, 4.184, 13.334], [-8.546, 12.249, 14.914], [-10.036, 6.991, 14.884], [-11.299, 8.246, 14.91], [-6.031, 9.737, 14.889], [-8.264, 7.482, 14.894], [-4.778, 8.485, 14.909], [-7.768, 9.236, 14.894], [-7.008, 6.231, 14.914], [-9.036, 10.502, 14.916], [-5.263, 6.722, 14.928], [-4.485, 3.695, 14.985], [-3.005, 8.975, 14.936], [-1.748, 7.704, 14.975], [-3.991, 5.465, 14.976], [-10.811, 9.995, 14.95], [-2.245, 5.959, 15.021], [3.708, 4.493, 15.014], [1.432, 2.253, 15.017], [-0.292, 1.742, 15.037], [1.958, 3.994, 15.048], [-3.254, 2.464, 15.068], [-0.986, 4.7, 15.074], [0.745, 5.218, 15.077], [-1.508, 2.966, 15.08], [-2.772, 4.232, 16.808], [0.235, 3.472, 16.847], [-0.521, 6.484, 16.808], [2.486, 5.721, 16.826], [-12.517, 9.469, 16.763], [-9.521, 8.727, 16.705], [-6.524, 7.987, 16.701], [-10.265, 11.721, 16.766], [-7.27, 10.981, 16.701], [-4.275, 10.239, 16.699], [-5.774, 4.988, 16.739], [-3.527, 7.239, 16.745], [-1.024, 4.737, 18.592], [1.99, 3.973, 18.588], [-3.273, 2.485, 18.595], [-0.263, 1.72, 18.587], [-10.762, 9.972, 18.556], [-7.769, 9.231, 18.527], [-4.777, 8.49, 18.532], [-8.512, 12.222, 18.555], [-10.02, 6.98, 18.528], [-7.027, 6.239, 18.533], [-4.03, 5.493, 18.564], [-1.78, 7.744, 18.564], [-2.276, 5.989, 18.577], [0.735, 5.23, 18.595], [-4.526, 3.738, 18.576], [-1.519, 2.976, 18.595], [1.494, 2.215, 18.577], [-9.011, 10.471, 18.543], [-6.02, 9.732, 18.525], [3.743, 4.466, 18.582], [-11.261, 8.22, 18.543], [-8.269, 7.48, 18.526], [-5.276, 6.738, 18.541], [-3.025, 8.989, 18.541], [-2.776, 4.239, 20.368], [0.237, 3.476, 20.368], [-0.526, 6.49, 20.369], [2.487, 5.726, 20.373], [-12.507, 9.469, 20.363], [-9.513, 8.725, 20.349], [-6.524, 7.986, 20.343], [-10.256, 11.72, 20.363], [-7.263, 10.975, 20.35], [-4.274, 10.236, 20.344], [-5.781, 4.993, 20.354], [-3.531, 7.244, 20.354], [-1.019, 4.736, 22.156], [1.987, 3.979, 22.16], [-3.27, 2.486, 22.156], [-0.262, 1.73, 22.159], [-10.763, 9.978, 22.16], [-7.769, 9.231, 22.158], [-4.776, 8.488, 22.154], [-8.513, 12.228, 22.16], [-10.019, 6.981, 22.157], [-7.026, 6.238, 22.154], [-4.027, 5.49, 22.153], [-1.777, 7.741, 22.154], [-2.272, 5.986, 22.154], [0.736, 5.23, 22.157], [-4.522, 3.736, 22.155], [-1.514, 2.981, 22.157], [1.491, 2.224, 22.16], [-9.011, 10.474, 22.16], [-6.019, 9.73, 22.156], [3.742, 4.474, 22.161], [-11.262, 8.225, 22.16], [-8.269, 7.48, 22.156], [-5.274, 6.736, 22.154], [-3.024, 8.987, 22.154], [-2.769, 4.238, 23.949], [0.236, 3.484, 23.954], [-0.521, 6.488, 23.947], [2.489, 5.736, 23.952], [-12.51, 9.479, 23.966], [-9.518, 8.728, 23.972], [-6.524, 7.983, 23.97], [-10.26, 11.73, 23.964], [-7.266, 10.981, 23.969], [-4.275, 10.233, 23.968], [-5.775, 4.985, 23.956], [-3.525, 7.236, 23.956]]}, "structure_relaxed_in_r2scan": {"lattice_angstrom": [[4.5, 4.501, 0.0], [-13.501, 9.002, 0.0], [-3.685, 2.036, 43.612]], "species": ["B", "B", "B", "B", "B", "B", "B", "B", "B", "B", "B", "B", "B", "B", "B", "B", "B", "B", "B", "B", "B", "B", "B", "B", "Zr", "Zr", "Zr", "Zr", "Zr", "Zr", "Zr", "Zr", "Zr", "Zr", "Zr", "Zr", "Se", "Se", "Se", "Se", "Se", "Se", "Cd", "Cd", "Cd", "Cd", "Cd", "Te", "Te", "Te", "Te", "Te", "Cd", "Cd", "Cd", "Cd", "Cd", "Se", "Se", "Se", "Se", "Se", "Cd", "Cd", "Cd", "Cd", "Cd", "Te", "Te", "Te", "Te", "Te", "Cd", "Cd", "Cd", "Cd", "Cd", "Se", "Se", "Se", "Se", "Se", "Cd", "Cd", "Cd", "Cd", "Cd", "Te", "Te", "Te", "Te", "Te", "Cd", "Cd", "Cd", "Cd", "Cd", "Se", "Se", "Se", "Se", "Se", "Cd", "Cd", "Cd", "Cd", "Cd", "Te", "Te", "Te", "Te", "Te", "Cd", "Cd", "Cd", "Cd", "Cd", "Se", "Se", "Se", "Se", "Se", "Te", "Zr", "Zr", "Zr", "Zr", "Zr", "Zr", "Zr", "Zr", "Zr", "Zr", "Zr", "B", "B", "B", "B", "B", "B", "B", "B", "B", "B", "B", "B", "B", "B", "B", "B", "B", "B", "B", "B", "B", "B", "B", "B", "Zr", "Zr", "Zr", "Zr", "Zr", "Zr", "Zr", "Zr", "Zr", "Zr", "Zr", "Zr", "B", "B", "B", "B", "B", "B", "B", "B", "B", "B", "B", "B", "B", "B", "B", "B", "B", "B", "B", "B", "B", "B", "B", "B", "Zr", "Zr", "Zr", "Zr", "Zr", "Zr", "Zr", "Zr", "Zr", "Zr", "Zr", "Zr", "B", "B", "B", "B", "B", "B", "B", "B", "B", "B", "B", "B", "B", "B", "B", "B", "B", "B", "B", "B", "B", "B", "B", "B", "Zr", "Zr", "Zr", "Zr", "Zr", "Zr", "Zr", "Zr", "Zr", "Zr", "Zr", "Zr"], "cartesian_positions_angstrom": [[0.42, 0.453, -17.908], [-7.842, 10.968, -17.898], [-8.336, 9.199, -17.896], [-1.581, 4.682, -17.893], [-9.084, 12.211, -17.903], [1.411, 3.949, -17.899], [-0.337, 3.444, -17.899], [2.663, 2.708, -17.909], [-0.83, 1.692, -17.906], [-11.33, 9.954, -17.901], [-3.34, 4.186, -17.886], [1.912, 5.69, -17.898], [-10.079, 8.706, -17.893], [-6.079, 11.458, -17.886], [0.668, 6.934, -17.883], [-4.096, 7.208, -17.871], [-2.338, 7.705, -17.868], [-5.339, 8.45, -17.865], [-1.079, 6.446, -17.874], [-4.826, 10.195, -17.872], [-4.595, 5.442, -17.865], [-7.081, 7.946, -17.872], [-6.334, 4.945, -17.847], [-7.579, 6.188, -17.854], [-2.823, 5.93, -16.215], [-6.6, 9.731, -16.186], [0.922, 2.198, -16.178], [-8.851, 7.464, -16.15], [3.172, 4.452, -16.191], [-9.578, 10.454, -16.17], [-2.097, 2.934, -16.152], [-5.08, 3.685, -16.125], [-11.833, 8.227, -16.153], [0.167, 5.179, -16.132], [-5.818, 6.704, -16.079], [-3.596, 8.918, -16.079], [0.256, 0.606, -14.174], [-9.881, 8.725, -14.1], [1.623, 3.788, -14.144], [-1.802, 4.647, -14.091], [-6.294, 4.936, -14.016], [-5.796, 8.684, -13.982], [-7.79, 11.074, -13.599], [0.688, 6.816, -13.529], [-3.496, 6.969, -13.512], [-6.757, 6.725, -11.787], [1.993, 2.363, -11.779], [-9.342, 6.723, -11.019], [-8.895, 11.258, -10.97], [-0.336, 6.73, -10.966], [-0.552, 2.252, -10.901], [-4.219, 6.773, -10.808], [0.02, 4.49, -9.303], [-8.975, 8.908, -9.292], [-4.356, 4.35, -9.278], [0.019, 0.109, -9.229], [-4.423, 9.142, -9.192], [-11.226, 9.008, -7.801], [-6.662, 4.521, -7.788], [-6.74, 8.994, -7.802], [2.242, 4.475, -7.787], [-2.205, 4.505, -7.736], [-6.75, 11.252, -6.324], [-2.25, 6.751, -6.324], [-6.75, 6.751, -6.324], [-11.251, 11.252, -6.324], [-2.25, 2.25, -6.324], [-9.0, 6.751, -4.631], [0.0, 6.751, -4.631], [-4.5, 6.751, -4.631], [-9.0, 11.252, -4.631], [0.0, 2.25, -4.631], [-9.0, 9.002, -2.94], [-4.5, 4.501, -2.94], [-4.5, 9.002, -2.94], [0.0, 0.0, -2.94], [0.0, 4.501, -2.94], [-11.251, 9.002, -1.47], [-6.75, 4.501, -1.47], [-6.75, 9.002, -1.47], [2.25, 4.501, -1.47], [-2.25, 4.501, -1.47], [-6.75, 11.252, 0.0], [-2.25, 6.751, 0.0], [-6.75, 6.751, 0.0], [-11.251, 11.252, 0.0], [-2.25, 2.25, 0.0], [-9.0, 6.751, 1.693], [0.0, 6.751, 1.693], [-4.5, 6.751, 1.693], [-9.0, 11.252, 1.693], [0.0, 2.25, 1.693], [-9.0, 9.002, 3.384], [-4.5, 4.501, 3.384], [-4.5, 9.002, 3.384], [0.0, 0.0, 3.384], [0.0, 4.501, 3.384], [-11.251, 9.002, 4.854], [-6.75, 4.501, 4.854], [-6.75, 9.002, 4.854], [2.25, 4.501, 4.854], [-2.25, 4.501, 4.854], [-6.75, 11.252, 6.324], [-2.25, 6.751, 6.324], [-6.75, 6.751, 6.324], [-11.251, 11.252, 6.324], [-2.25, 2.25, 6.324], [-9.012, 6.78, 8.174], [-0.032, 6.852, 7.944], [-4.513, 7.052, 8.065], [-8.969, 10.862, 8.028], [0.023, 2.316, 7.961], [-12.951, 8.833, 9.065], [-0.048, 4.648, 9.645], [-4.605, 4.732, 9.588], [-8.249, 9.007, 10.367], [-5.006, 9.089, 10.318], [-6.845, 5.999, 11.108], [-11.073, 8.23, 11.151], [-2.384, 6.087, 11.204], [3.511, 4.401, 11.231], [-3.441, 2.689, 11.272], [0.206, 3.415, 12.114], [-6.504, 7.988, 13.11], [-7.294, 10.975, 13.136], [-4.236, 10.2, 13.176], [-12.61, 9.55, 13.244], [-9.547, 8.787, 13.229], [2.461, 5.78, 13.292], [-3.488, 7.207, 13.267], [-0.474, 6.379, 13.333], [-5.731, 4.966, 13.258], [-10.407, 11.793, 13.289], [-2.652, 4.202, 13.347], [-8.539, 12.241, 14.935], [-10.031, 6.988, 14.909], [-11.292, 8.242, 14.931], [-6.03, 9.744, 14.907], [-8.269, 7.488, 14.912], [-4.779, 8.497, 14.933], [-7.769, 9.24, 14.907], [-7.013, 6.239, 14.93], [-9.035, 10.495, 14.937], [-5.268, 6.737, 14.95], [-4.493, 3.715, 15.0], [-3.014, 8.987, 14.959], [-1.754, 7.721, 14.989], [-3.999, 5.476, 14.997], [-10.799, 9.991, 14.971], [-2.254, 5.978, 15.035], [3.718, 4.488, 15.036], [1.444, 2.245, 15.02], [-0.292, 1.739, 15.03], [1.968, 3.998, 15.036], [-3.261, 2.481, 15.076], [-0.994, 4.716, 15.062], [0.744, 5.227, 15.061], [-1.51, 2.974, 15.066], [-2.771, 4.24, 16.807], [0.233, 3.478, 16.842], [-0.521, 6.488, 16.807], [2.483, 5.729, 16.828], [-12.52, 9.475, 16.775], [-9.517, 8.723, 16.735], [-6.526, 7.99, 16.734], [-10.271, 11.724, 16.772], [-7.272, 10.985, 16.731], [-4.273, 10.24, 16.727], [-5.771, 4.993, 16.755], [-3.531, 7.248, 16.766], [-1.021, 4.736, 18.592], [1.985, 3.975, 18.586], [-3.271, 2.486, 18.59], [-0.263, 1.728, 18.582], [-10.764, 9.975, 18.555], [-7.77, 9.234, 18.539], [-4.776, 8.492, 18.544], [-8.515, 12.225, 18.556], [-10.02, 6.983, 18.541], [-7.025, 6.24, 18.545], [-4.028, 5.494, 18.568], [-1.778, 7.744, 18.567], [-2.277, 5.993, 18.572], [0.73, 5.231, 18.593], [-4.528, 3.742, 18.572], [-1.518, 2.983, 18.594], [1.487, 2.224, 18.582], [-9.016, 10.477, 18.55], [-6.023, 9.737, 18.539], [3.736, 4.473, 18.584], [-11.266, 8.227, 18.551], [-8.274, 7.486, 18.54], [-5.276, 6.741, 18.55], [-3.026, 8.993, 18.549], [-2.776, 4.24, 20.366], [0.235, 3.48, 20.362], [-0.525, 6.489, 20.364], [2.484, 5.73, 20.365], [-12.512, 9.475, 20.362], [-9.518, 8.73, 20.35], [-6.524, 7.988, 20.346], [-10.262, 11.725, 20.362], [-7.266, 10.977, 20.35], [-4.274, 10.237, 20.341], [-5.779, 4.993, 20.357], [-3.526, 7.241, 20.354], [-1.02, 4.737, 22.145], [1.985, 3.982, 22.152], [-3.271, 2.486, 22.148], [-0.264, 1.731, 22.151], [-10.765, 9.98, 22.15], [-7.769, 9.232, 22.152], [-4.775, 8.488, 22.15], [-8.515, 12.231, 22.151], [-10.02, 6.981, 22.152], [-7.025, 6.238, 22.15], [-4.026, 5.488, 22.145], [-1.775, 7.74, 22.144], [-2.272, 5.986, 22.148], [0.732, 5.235, 22.147], [-4.523, 3.737, 22.146], [-1.518, 2.983, 22.146], [1.485, 2.229, 22.151], [-9.016, 10.479, 22.154], [-6.022, 9.734, 22.148], [3.737, 4.479, 22.152], [-11.266, 8.228, 22.155], [-8.272, 7.483, 22.151], [-5.277, 6.736, 22.149], [-3.024, 8.988, 22.151], [-2.771, 4.235, 23.931], [0.235, 3.483, 23.933], [-0.521, 6.487, 23.929], [2.486, 5.738, 23.932], [-12.513, 9.48, 23.939], [-9.523, 8.73, 23.952], [-6.524, 7.984, 23.945], [-10.263, 11.731, 23.941], [-7.268, 10.983, 23.95], [-4.274, 10.234, 23.944], [-5.776, 4.984, 23.938], [-3.523, 7.234, 23.932]]}}], "notes_on_the_results": {"notes": ["in cell 1 the two interfaces together are rich in the semiconductor's anions, as the search could choose among a face's endings and add atoms; a real contact with fewer to draw on could have another barrier", "at electron barriers under 0.14 eV the Fermi level is inside r²SCAN's own conduction band, whose electrons may hold the barrier up", "the search could add or remove atoms at the chemical potentials given, as if from a reservoir, and the interface energy includes what that gained; had the two crystals been their only source, with pure elements left over or the alloy's proportions shifted, the same cells would give 2.91 J/m², or less if those elements reacted in turn", "along (001) this ordered alloy is a stack of pure planes, and the search tried only three of each face's four endings, so which parent compound's layer meets the contact, and a surplus of up to a plane, may come from that limit or from only a slight preference"]}, "run_times": ["structure search with the learned potential PET-MAD, 3 runs (93 to 242 atoms): 622 to 869 s each on 16 vCPUs (AMD EPYC, Intel Xeon).", "r²SCAN relaxation in our DFT code (242 atoms): 284 s on 60 vCPUs (Intel Xeon).", "r²SCAN single point in our DFT code (242 atoms): 609 s on 60 vCPUs (AMD EPYC)."]}